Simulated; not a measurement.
{"formula": "Zr3NbC4", "space_group": "Cmmm", "property": "plasma frequency and Fermi velocity", "method": {"name": "r²SCAN", "program": "The DFT code and BoltzTraP2 26.3.1", "known_error": "In our tests on 28 metals, its plasma frequencies missed the measured ones by 13% in the median and were mostly too high, most of all in the magnets Fe and FeSn, at 1.7 and 2.6 times the measured."}, "notes": ["BoltzTraP2 interpolated the bands from 848 irreducible k-points. The sums over the Fermi surface are at 300 K, without spin–orbit coupling. The plasma frequency is Drude's, unscreened. All electrons are taken to have one mean free path λ, which isn't calculated. Correlations that make electrons heavier are left out."], "values": {"plasma_frequency_eV": 5.04, "rms_fermi_velocity_1e5_m_per_s": 7.59, "resistivity_times_mean_free_path_1e-16_ohm_m2": 14.8, "lowest_plasma_frequency_eV": 4.99, "highest_plasma_frequency_eV": 5.12, "resistivity_times_mean_free_path_along_best_axis_1e-16_ohm_m2": 14.4, "resistivity_times_mean_free_path_along_worst_axis_1e-16_ohm_m2": 15.0}, "structure": {"cell": {"a": 6.583, "b": 9.286, "c": 3.286}, "sites": [["Zr", "2a", 0, 0, 0], ["Zr", "4f", 0.25, 0.25, 0.5], ["Nb", "2b", 0.5, 0, 0], ["C", "4h", 0.2582, 0, 0.5], ["C", "4i", 0, 0.2546, 0]], "relaxed_in": "r²SCAN", "starting_structure": "a calculated one from the Alexandria database"}, "ground_state": {"method": "r²SCAN", "program": "dft", "energy_above_hull_meV_per_atom": 1, "magnetic_order": "none"}, "notes_on_the_results": {"notes": ["The plasma frequency is 5.12 eV along b, 5.02 along c and 4.99 along a, with a root mean square of 5.04. On their own k-mesh, these sums have 0.21 states per eV and atom at the Fermi level.", "The resistivity times λ is 14.4 × 10⁻¹⁶ Ω m² along b, 14.9 along c and 15.0 along a, with a harmonic mean of 14.8."]}, "run_times": {"this_property": ["r²SCAN single point with band energies (8 atoms, 432 k-points, bands at 128 k-points): 11 s on 4 vCPUs (AMD EPYC).", "r²SCAN single point with band energies, 4 runs (8 atoms, 432 k-points): from 7 s (bands at 320 k-points) to 12 s (bands at 336 k-points) on 16 vCPUs (AMD EPYC), summing to 36 s.", "BoltzTraP2, band interpolation and Boltzmann transport, 3 runs (8 atoms): from 7 s (6 bands, 128 irreducible k-points) to 10 s (6 bands, 848 irreducible k-points) on 4 vCPUs (Intel Xeon), summing to 27 s.", "Together these used 12 vCPU-minutes."]}}